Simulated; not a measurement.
{"film": "RhSi", "face": "MnP-type RhSi(011)", "precursor": "Rh(CH2CHCH2)(CO)2", "co_reactants": ["SiH2I2"], "about": "A calculated cycle of thermal atomic layer deposition (ALD), in growth on one face of the film itself, so it says nothing of nucleation on another material. Its values are calculated, and use a measurement only where they say so. The precursor and the process may never have been tried, and volatility wasn't calculated. * marks an adsorbed species, (g) a gas and (s) a solid. Formulas show which atoms are joined, and no multiple bonds.", "caveat": "In rev-vdW-DF2's tests of this slab with Cl, CO and an adatom, a finer k-mesh than the energies' moved an energy of adsorption by up to 0.02 eV (1.2%), and more held layers by 0.05 eV (3.8%), where the percentages are of those energies' mean size. The film is taken to be this form of the crystal, though it may grow in another, or be amorphous.", "series": ["Thermal ALD on MnP-type RhSi(011) with SiH2I2, in which the metal's precursor changes", "Thermal ALD on MnP-type RhSi(011) from Rh(CH2CHCH2)(CO)2, in which the co-reactant changes", "Thermal ALD from Rh(CH2CHCH2)(CO)2 and SiH2I2, in which the film or its face changes"], "conditions": "Rh(CH2CHCH2)(CO)2 at 10 Pa for 2 s, then SiH2I2 at 100 Pa for 10 s, each followed by 5 s in vacuum.", "method": {"slab": "The slab was cut from the crystal at rev-vdW-DF2's lattice (a = 5.570, b = 3.107, c = 6.393 Å), and is 7.0 Å thick, with its lowest 50% of atoms held and Si outermost. In rev-vdW-DF2 it had the lowest surface energy of 38 endings of 9 low-index faces that aren't polar, each in its smallest cell, at chemical potentials midway between those of the film's equilibria with its two neighbouring solids.", "dft": "Plane-wave PAW DFT in our DFT code. Each adsorbed fragment and each step was calculated alone on a slab about 11 to 14 Å wide. Learned potentials proposed poses and paths, and rev-vdW-DF2 gave the structures and the adsorbates' harmonic vibrations. r²SCAN+rVV10, optB88-vdW and RPBE are single points on those. optB88-vdW is close kin to rev-vdW-DF2, so their agreement shows little. RPBE has no dispersion, and can leave a molecule unbound on those structures, which acts as a false barrier to its landing, so its kinetics means little for bulky precursors.", "network": "The steps were listed by rule: the loss of each ligand, the scissions of small fragments, chosen transfers of H and of ligands, and the ways to volatile products. A step outside that list may be faster. A metal complex or silane that any of our cycles doses is taken only in the pose in which it lands, even where a step makes it on the face. Some have a form that is lower by 0.2 to about 2 eV, so such a step can be far too slow. A larger ligand breaks down only by the one or two routes that a rough search with the learned potential PET-MAD found easiest, and takes H in one order. That choice matters: for one Ru precursor, adding other cycles' carbon fragments cut the growth 7 to 600 times, and the precursor's own deposition thousands of times.", "rates": "Harmonic transition-state theory, on the adsorbates' own modes less a saddle's lowest, with those under 50 cm⁻¹ raised to that, and ideal gases with their full entropy. There's no tunnelling, and equivalent paths count once. Diffusion and a molecule's landing in its adsorbed state are assumed to have no barrier. An atom joins or leaves a solid, with no barrier, as a bare adatom. On a flat face a lone one usually lies well above the solid, so the last ligand may leave more easily at a real step or island. A metal atom can also do so with one of the face's O, as at a kink, and in a further run with one halogen. Either can give etching, which may or may not be real. Where DFT's layers of a compound film's own elements, or of Al or Zn, gather into islands, atoms also pass straight between those and the solids, which can speed etching as well as growth, though a step's values are a lone adatom's. Other atoms first have to leave theirs.", "simulation": "Our own mean-field rate equations, with 15 sites a nm² and nothing fitted to measurements, ran from the clean face for up to 100 cycles. Residues can go on building up for thousands, so even a growth that isn't marked as still changing may later fall, or stop. By-products never return, one with a metal, Si or B but no C or H leaves no faster than its vapour pressure in that functional allows (where it isn't also a reactant, and the calculated solids and 100 Pa of O2 can make it up; RPBE's is often many powers of ten above the others', and can give false etching), and the face keeps its structure. In a cycle, residues stay on top and block the face, and a solid that their chemical potentials favour is only noted. The precursor was also run by itself, on the steps that all its cycles on this face share, and once more with its metal's carbides, nitrides, oxides and phosphides free to grow and one atomic layer of the film within reach. Any carbon of its own can also become graphite, with no barrier, in a third such run, and in no other. In those three its own O, and its N except on a nitride, are crowded as its other fragments are. No other solid has a surface of its own, so the model can miss the growth of an oxide that ends a real window. The cycles ended sooner only where they repeated exactly, or were very slow to integrate. Any others are marked as still changing if their deposit varied by over 5% plus 0.005 atoms a nm² in the last 30, unless they swing. A swing's mean can depend on the time steps. The metal and each calculated compound of the film's two elements can grow, with no barrier to nucleation or to mixing, though a bare metal atom reaches a compound only through its pure solid, and one atomic layer of the earlier film can react in each cycle, or in the whole of a reactant's run by itself. Many windows rest on that depth. Si or B that nothing takes up stays adsorbed, so its dose limits itself by assumption. Bare foreign adatoms that are under 1e-20 a site name no solid, unless the face also holds islands of them, or bare carbon chains.", "crowding": "A fragment's binding weakens as in DFT's layers of it, or of one with the same two or more atoms other than H, and steeply beyond the densest, which a small cell can make too sharp for a large ligand. Any other, and NH3, is raised by the layer's spreading pressure times its van der Waals footprint, and if it's volatile by at most its binding. Any attraction in DFT's layers is left out, unless single atoms gather into islands. A gas with a calculated vapour pressure counts as volatile above 1e-4 Pa, a sharp switch that can itself start or stop the growth. Only this cycle's own layers lend their curves, so another cycle on this face may crowd the same fragment differently. A molecule that may lie on top of the layer takes almost no room, so one that evaporates slowly can pile up past a layer. A metal complex's saddle is raised as its reactants are, and any other by the mean of its two sides. There are no hydrogen bonds between unlike species, so NH3 and H2O are hindered too much. In 5678 of our rev-vdW-DF2 calculations of a fragment or a saddle in a layer of another, made after this rule was chosen, the mean rise was 0.52 eV, and 0.80 eV by this rule, whose mean error was 0.50 eV (77% of the rises' mean size). 40% of those layers were of O, CO, Cl or F, and 75% on pure metals. A full layer can jam, since a step's products need their whole size in it, which can give a false lack of growth. Growth can be very sensitive to those sizes: making one residue 7% smaller cut one cycle's a hundredfold, and giving fragments that differ only in H their own sizes, in place of one, moved some onsets by over 200 K, in several functionals alike. The model also assumes that H crowds only H, that bare metal atoms crowd only each other, that a co-reactant's own O, N, halogen, Si, B, Al or Zn species crowd only each other (but for O beside a halide or oxide precursor), and that all the rest crowd each other. In DFT's layers those groups do crowd each other. The assumption stands in for a real layer's defects and for reactions on top of it, so the groups' amounts can add up to more than a real face holds. One further run has a single group. Where a layer was calculated in two cells, and its lone fragment binds more strongly in the wider one than in the narrower, that gain is left out, as is any smaller repulsion."}, "checks_against_measurements": ["This model missed our pass mark against published processes (70% of each outcome right, and temperatures within 50 K, better than guessing their median and 75% in order). So did an earlier version, whose cases guided its changes. It ran at its own doses, on flat faces, and is fitted to no case, but wasn't built blind to any. Growth counted, self-limited or not, at any temperature that the paper tried, unless one foreign solid stayed favoured. The figures are rev-vdW-DF2's. Its new cases are too few for a pass. Of 6 processes that grew the metal, it grew it in 3, but all of those are just old cases with one more dose. In 6 that grew an oxide or a nitride, it grew no metal, but nothing else either. For 7 precursors, its temperatures of decomposition were a mean 219 K from the published ones (42% of the absolute temperature; +162 K with its sign), or 120 K (23%; +40 K) if their carbon can become graphite, against 85 K for guessing their median. Many of the published ones are only upper bounds, and one is disputed. On the old cases, which are no test of the changes, it grew the metal in 19 of the 24 that did (RPBE in 4, and rev-vdW-DF2 in 2 if every adsorbate crowds every other), and wrongly in 3 of the 11 that didn't. It was off by 78 K (16%; +58 K) in 18 lowest reported temperatures of growth, against 47 K for guessing, and by 267 K (50%; +255 K) in 8 of decomposition, or 126 K (24%; +37 K) with graphite, against 86 K. Temperatures outside 50 to 650 °C count as those ends, and without graphite 9 of the 15 precursors didn't decompose below 650 °C. Most of the processes that grew the metal burn the ligands of Ru, Rh or Ir, and none confirms the model's growth from a chloride, or of a silicide or an aluminide.", "Against the tabulated enthalpies of 26 whole reactions of 12 precursors (halides, carbonyls and RuO₄), for each molecule of precursor, the mean absolute error was 1.57 eV (47% of the mean size) in rev-vdW-DF2, 1.59 (47%) in r²SCAN+rVV10, 1.94 (57%) in optB88-vdW and 1.76 (52%) in RPBE. Every one was too far uphill in every method, so the methods' spread doesn't show this error. VASP repeated three of them in all but RPBE, and was a further 0.05 to 0.36 eV uphill (2% to 13% of the error). In rev-vdW-DF2, 93 differences between them of over 0.3 eV (5.1 on average) were 15% off, and 95% had the right sign. So rev-vdW-DF2 missed our pass mark (0.5 eV and 15%). For 3 that burn two precursors' ligands, the mean absolute error was 5.53 eV (8.9% of the mean size) in rev-vdW-DF2, 4.46 (7.1%) in r²SCAN+rVV10, 5.67 (9.1%) in optB88-vdW and 4.88 (7.8%) in RPBE. So rev-vdW-DF2 missed our pass mark (the same).", "Against 15 barriers of small molecules on Ru, Rh, Ir and NiAl, derived from measurements (three are those of functionals that match molecular beams, one of them RPBE), the mean absolute error was 0.41 eV (46% of the mean size) in rev-vdW-DF2, 0.50 (55%) in r²SCAN+rVV10, 0.35 (39%) in optB88-vdW and 0.16 (18%) in RPBE. On average rev-vdW-DF2 put the 7 from the gas 0.56 eV (77%) too low, the 5 splittings on the surface 0.29 eV (31%) too low and the 3 recombinations 0.28 eV (22%) too high. In rev-vdW-DF2, 29 differences between them of over 0.2 eV (0.87 on average) were 58% off, and 86% had the right sign. So rev-vdW-DF2 missed our pass mark (0.2 eV and 25%, with differences under 50% off and 85% right in sign). RPBE met it. Trends between faces are barely tested. No measured case had a halogen, a precursor or a large ligand, or was on Mo or a silicide.", "Against 9 binding energies of H, O and small molecules on Ru, Rh and Ir, derived from measurements, the mean absolute error was 0.33 eV (29% of the mean size) in rev-vdW-DF2, 0.49 (43%) in r²SCAN+rVV10, 0.33 (29%) in optB88-vdW and 0.29 (25%) in RPBE. In rev-vdW-DF2, all of them were too strong. RPBE's error is mostly that of NH₃ and two alkanes, which it binds too weakly or not at all. In rev-vdW-DF2, 7 differences between them of over 0.2 eV (0.61 on average) were 25% off, and 100% had the right sign. So rev-vdW-DF2 missed our pass mark (0.2 eV and 25%, with differences under 50% off and 85% right in sign). Trends between faces are barely tested. No measured case had a halogen, a precursor or a large ligand, or was on Mo or a compound."], "this_network": {"fragments": 77, "steps": {"with a saddle": 102, "with no saddle on their lowest proposed path": 11, "with an estimated top": 3, "dropped, since a fragment of theirs falls apart by itself": 2, "left out for want of a value": 1}, "layers": 16, "left_out": ["Rh(CH2CHCH2)* + H* → Rh* + CH3CHCH2*"]}, "how_steps_are_given": "Each functional's list is the reaction energy and the barrier (electronic, in eV), and log10 of the rate constant per second at 200, 300 and 400 °C. All are for the bare face, and count from reactants that lie apart, so crowding changes them. A rate is the constant times each reactant's coverage, and a landing's is for one site at its dose's pressure. The bonds and the prefactor are rev-vdW-DF2's, and the prefactor goes with the electronic barrier at 300 °C. The lists of fastest steps rank only scissions, chosen transfers and desorption, and not additions or most other reverse steps, which may be faster.", "cycle": {"simulation": "rev-vdW-DF2's at 300 °C", "outcome": "self-limited growth; a dose converts or removes nearly all of the main solid within reach, so the amounts may depend on that assumed depth", "its last cycle's balance for each Rh atom, to two figures, without traces but with side reactions, which an endless supply of gas can make huge": "Rh(CH2CHCH2)(CO)2(g) + 2.6 SiH2I2(g) → 0.33 Rh3Si4(s) + 1.3 SiI4(g) + 0.91 CH3CHCH2(g) + 0.078 CH2CCH2(g) + 2 CO(g) + 2.2 H2(g) + 0.074 HI(g)", "doubt": "For its gases to leave at 300 °C, the model's crowding has to weaken their binding: SiI4's by at least 1.3 eV. On a real face they may stay, or react in another way.", "route": "One closed route along that cycle's net flows, for one unit of Rh3Si4. Others run beside it, so its net reaction needn't be the balance.", "net": {"reaction": "3 Rh(CH2CHCH2)(CO)2(g) + 8 SiH2I2(g) → Rh3Si4(s) + 4 SiI4(g) + 3 CH3CHCH2(g) + 6 CO(g) + 13/2 H2(g)", "electronic energy, and free energy at 200, 300 and 400 °C with each gas at 1 bar, in eV": {"rev-vdW-DF2": [-3.64, -8.23, -9.13, -10.02], "r²SCAN+rVV10": [-3.59, -8.18, -9.08, -9.97], "optB88-vdW": [-3.18, -7.77, -8.67, -9.56], "RPBE": [-2.04, -6.62, -7.52, -8.42]}, "agreement": "The functionals agree on the sign at 300 °C, where they differ by up to 1.61 eV, or 19% of its mean size.", "by_other_methods": {"about": "Enthalpy at 298 K, partly from measurement. The gases and the solid's free atoms are in each method, in Gaussians, with rev-vdW-DF2's vibrations. The atoms condense by their elements' measured enthalpies of sublimation (CRC Handbook, 2000), and a compound forms from its elements in rev-vdW-DF2. It has no spin–orbit coupling, whose lowering of a heavy atom would put deposition further downhill. No rate or simulation uses it. Against the tabulated enthalpies of 12 reductions of gaseous halides and oxides by H₂, the mean absolute error was 0.46 eV (20% of the mean size) in ωB97M-V, 0.55 (23%) in ωB97M(2) and 0.35 (15%) in CCSD(T). So ωB97M-V missed our pass mark (0.5 eV and 15%). On the 26 reactions by which the slabs' methods were checked, the mean absolute error was 0.72 eV (21% of the mean size) in ωB97M-V, 0.85 (25%) in ωB97M(2) and 0.32 (9.4%) in CCSD(T). On the 3 that burn ligands, the mean absolute error was 1.68 eV (2.7% of the mean size) in ωB97M-V, 1.68 (2.7%) in ωB97M(2) and 0.32 (2.1%) in CCSD(T) (on the 1 that gave a value). No scored case had Rh or Ir.", "enthalpy_at_25_°C_eV": {"CCSD(T)": -6.06, "ωB97M-V": -6.64, "ωB97M(2)": -5.01}}}, "doses": [{"dose": "Rh(CH2CHCH2)(CO)2", "sum": "3 Rh(CH2CHCH2)(CO)2(g) + 3 Si* → 3 RhSi(s) + 3/2 CH3CHCH2(g) + 3/2 CH2CHCH* + 6 CO(g)", "steps": [{"step": "Rh(CH2CHCH2)(CO)2(g) → Rh(CH2CHCH2)(CO)2*", "times": "3", "rev-vdW-DF2": [-2.82, 0.0, 3.8, 3.7, 3.7], "r²SCAN+rVV10": [-3.15, 0.0, 3.8, 3.7, 3.7], "optB88-vdW": [-2.73, 0.0, 3.8, 3.7, 3.7], "RPBE": [-1.04, 0.0, 3.8, 3.7, 3.7]}, {"step": "Rh(CH2CHCH2)(CO)2* → Rh(CH2CHCH2)(CO)* + CO*", "times": "3", "rev-vdW-DF2": [-0.21, 0.5, 8.4, 9.3, 10.0], "r²SCAN+rVV10": [-0.16, 0.57, 7.6, 8.6, 9.4], "optB88-vdW": [-0.3, 0.42, 9.2, 10.0, 10.5], "RPBE": [-0.4, 0.41, 9.4, 10.1, 10.6], "bonds_at_the_saddle": "Rh–C 4.05 Å", "log10_prefactor": 13.7}, {"step": "Rh(CH2CHCH2)(CO)* → Rh(CH2CHCH2)* + CO*", "times": "3", "note": "Its top isn't a converged saddle, but is held where a learned potential's was.", "rev-vdW-DF2": [0.4, -2.2, 0.3, 2.1], "r²SCAN+rVV10": [0.49, 1.59, -4.5, -1.5, 0.5], "optB88-vdW": [0.44, -2.1, 0.4, 2.1], "RPBE": [0.36, 1.43, -2.8, -0.2, 1.6], "log10_prefactor": 12.4}, {"step": "Rh(CH2CHCH2)* → Rh* + CH2CHCH2*", "times": "3", "note": "Its lowest proposed path had no saddle. Any further barrier is the height of a pose on that path over the lowest one.", "rev-vdW-DF2": [0.77, 1.04, 1.8, 3.8, 5.1], "r²SCAN+rVV10": [0.86, 1.14, 0.7, 2.9, 4.4], "optB88-vdW": [0.7, 0.99, 2.4, 4.2, 5.5], "RPBE": [0.77, 1.18, 0.3, 2.5, 4.1], "log10_prefactor": 12.9}, {"step": "CH2CHCH2* → CH2CHCH* + H*", "times": "3/2", "rev-vdW-DF2": [0.12, 0.94, 3.6, 5.2, 6.3], "r²SCAN+rVV10": [0.05, 0.99, 3.1, 4.8, 5.9], "optB88-vdW": [0.11, 0.97, 3.4, 5.0, 6.2], "RPBE": [0.23, 0.99, 3.2, 4.8, 6.0], "bonds_at_the_saddle": "C–H 1.19 Å", "log10_prefactor": 13.5}, {"step": "CH2CHCH2* + H* → CH3CHCH2*", "times": "3/2", "rev-vdW-DF2": [0.0, 0.62, 7.1, 8.2, 9.0], "r²SCAN+rVV10": [0.06, 0.7, 6.3, 7.5, 8.3], "optB88-vdW": [-0.02, 0.68, 6.5, 7.7, 8.5], "RPBE": [-0.05, 0.69, 6.3, 7.6, 8.4], "bonds_at_the_saddle": "C–H 1.47 Å", "log10_prefactor": 13.6}, {"step": "CH3CHCH2* → CH3CHCH2(g)", "times": "3/2", "rev-vdW-DF2": [0.96, 0.96, 8.3, 9.9, 11.1], "r²SCAN+rVV10": [1.1, 1.1, 6.8, 8.7, 10.0], "optB88-vdW": [1.02, 1.02, 7.6, 9.4, 10.6], "RPBE": [0.26, 0.26, 13.0, 13.1, 13.1], "log10_prefactor": 18.4}, {"step": "CO* → CO(g)", "times": "6", "rev-vdW-DF2": [1.28, 1.28, 3.1, 5.3, 6.8], "r²SCAN+rVV10": [1.32, 1.32, 2.7, 5.0, 6.5], "optB88-vdW": [1.23, 1.23, 3.6, 5.7, 7.2], "RPBE": [0.81, 0.81, 8.1, 9.4, 10.4], "log10_prefactor": 16.6}, {"step": "Rh* → Rh(s)", "times": "3", "reaction_energy_eV": {"rev-vdW-DF2": -0.7, "r²SCAN+rVV10": -0.77, "optB88-vdW": -0.65, "RPBE": -0.54}}, {"step": "3/4 Rh(s) + Si* → 1/4 Rh3Si4(s)", "times": "4", "reaction_energy_eV": {"rev-vdW-DF2": -0.84, "r²SCAN+rVV10": -1.01, "optB88-vdW": -0.78, "RPBE": -0.84}}, {"step": "Rh3Si4(s) → 3 RhSi(s) + Si*", "reaction_energy_eV": {"rev-vdW-DF2": -0.31, "r²SCAN+rVV10": -0.2, "optB88-vdW": -0.33, "RPBE": -0.3}}]}, {"dose": "SiH2I2", "sum": "3 RhSi(s) + 8 SiH2I2(g) + 3/2 CH2CHCH* → Rh3Si4(s) + 4 SiI4(g) + 3/2 CH3CHCH2(g) + 13/2 H2(g) + 3 Si*", "steps": [{"step": "SiH2I2(g) → SiH2I2*", "times": "8", "rev-vdW-DF2": [-0.77, 0.0, 4.7, 4.6, 4.6], "r²SCAN+rVV10": [-0.83, 0.0, 4.7, 4.6, 4.6], "optB88-vdW": [-0.83, 0.0, 4.7, 4.6, 4.6], "RPBE": [0.29, 0.29, -2.6, -1.9, -1.4]}, {"step": "SiH2I2* → SiHI2* + H*", "times": "8", "rev-vdW-DF2": [-1.41, 0.04, 12.0, 12.1, 12.1], "r²SCAN+rVV10": [-1.56, 0.05, 11.9, 12.0, 12.1], "optB88-vdW": [-1.31, 0.07, 11.7, 11.9, 11.9], "RPBE": [-1.32, 0.0, 13.0, 12.9, 12.9], "bonds_at_the_saddle": "Si–H 1.56 Å", "log10_prefactor": 12.5}, {"step": "SiHI2* → SiI2* + H*", "times": "4", "rev-vdW-DF2": [-0.2, 0.34, 10.2, 10.8, 11.2], "r²SCAN+rVV10": [-0.15, 0.4, 9.5, 10.2, 10.7], "optB88-vdW": [-0.23, 0.36, 9.9, 10.5, 11.0], "RPBE": [-0.15, 0.34, 10.2, 10.7, 11.2], "bonds_at_the_saddle": "Si–H 2.43 Å", "log10_prefactor": 13.7}, {"step": "SiHI2* → SiHI* + I*", "times": "4", "rev-vdW-DF2": [-0.31, 0.02, 12.4, 12.5, 12.5], "r²SCAN+rVV10": [-0.26, 0.03, 12.3, 12.4, 12.4], "optB88-vdW": [-0.3, 0.01, 12.5, 12.6, 12.6], "RPBE": [-0.16, 0.07, 11.9, 12.1, 12.2], "bonds_at_the_saddle": "Si–I 2.71 Å", "log10_prefactor": 12.7}, {"step": "SiHI* → SiI* + H*", "times": "4", "rev-vdW-DF2": [0.15, 0.3, 10.1, 10.5, 10.9], "r²SCAN+rVV10": [0.16, 0.41, 8.9, 9.5, 10.0], "optB88-vdW": [0.11, 0.3, 10.0, 10.5, 10.8], "RPBE": [-0.13, 0.41, 8.9, 9.5, 10.0], "bonds_at_the_saddle": "Si–H 1.97 Å", "log10_prefactor": 13.1}, {"step": "CH2CHCH* + H* → CH2CHCH2*", "times": "3/2", "rev-vdW-DF2": [-0.12, 0.82, 4.5, 6.1, 7.2], "r²SCAN+rVV10": [-0.05, 0.95, 3.2, 5.0, 6.2], "optB88-vdW": [-0.11, 0.85, 4.2, 5.8, 6.9], "RPBE": [-0.23, 0.75, 5.3, 6.7, 7.7], "bonds_at_the_saddle": "C–H 1.19 Å", "log10_prefactor": 13.3}, {"step": "CH2CHCH2* + H* → CH3CHCH2*", "times": "3/2", "values": "as above"}, {"step": "CH3CHCH2* → CH3CHCH2(g)", "times": "3/2", "values": "as above"}, {"step": "SiI* → Si* + I*", "times": "4", "rev-vdW-DF2": [-0.35, 0.13, 10.8, 11.1, 11.2], "r²SCAN+rVV10": [-0.31, 0.17, 10.4, 10.7, 11.0], "optB88-vdW": [-0.34, 0.15, 10.7, 10.9, 11.1], "RPBE": [-0.01, 0.21, 10.0, 10.4, 10.7], "bonds_at_the_saddle": "Si–I 2.67 Å", "log10_prefactor": 12.2}, {"step": "SiI2* + 2 I* → SiI4(g)", "times": "4", "note": "No minimum was found for SiI4*, whose pieces stand for it.", "rev-vdW-DF2": [3.36, 3.36, -18.4, -12.3, -8.1], "r²SCAN+rVV10": [3.45, 3.45, -19.3, -13.1, -8.8], "optB88-vdW": [3.3, 3.3, -17.7, -11.8, -7.7], "RPBE": [1.4, 1.4, 2.5, 4.9, 6.6], "log10_prefactor": 17.2}, {"step": "3 RhSi(s) + Si* → Rh3Si4(s)", "reaction_energy_eV": {"rev-vdW-DF2": 0.31, "r²SCAN+rVV10": 0.2, "optB88-vdW": 0.33, "RPBE": 0.3}}, {"step": "2 H* → H2*", "times": "13/2", "note": "Its top is the highest of several saddles.", "rev-vdW-DF2": [0.52, 0.73, 6.4, 7.7, 8.5], "r²SCAN+rVV10": [0.69, 0.84, 5.3, 6.7, 7.7], "optB88-vdW": [0.55, 0.88, 4.9, 6.4, 7.5], "RPBE": [0.46, 0.84, 5.3, 6.7, 7.7], "bonds_at_the_saddle": "H–H 1.30 Å", "log10_prefactor": 14.1}, {"step": "H2* → H2(g)", "times": "13/2", "rev-vdW-DF2": [0.05, 0.05, 11.7, 11.7, 11.6], "r²SCAN+rVV10": [0.05, 0.05, 11.7, 11.7, 11.6], "optB88-vdW": [0.07, 0.07, 11.6, 11.5, 11.5], "RPBE": [-0.01, 0.0, 12.4, 12.3, 12.1], "log10_prefactor": 12.2}]}]}, "competing_reactions": {"fastest_steps_of_each_reactant_and_ligand": {"Rh(CH2CHCH2)(CO)2*": [{"step": "Rh(CH2CHCH2)(CO)2* → Rh(CO)2* + CH2CHCH2*", "rev-vdW-DF2": [-0.45, 0.15, 12.2, 12.5, 12.7], "r²SCAN+rVV10": [-0.45, 0.16, 12.0, 12.3, 12.5], "optB88-vdW": [-0.54, 0.06, 13.0, 13.1, 13.1], "RPBE": [-0.83, 0.0, 13.0, 13.1, 13.1], "bonds_at_the_saddle": "Rh–C 2.67 Å", "log10_prefactor": 13.7}, {"step": "Rh(CH2CHCH2)(CO)2* + H* → Rh(CO)2* + CH3CHCH2*", "note": "Its top isn't a converged saddle, but is held where a learned potential's was.", "rev-vdW-DF2": [-0.45, 9.5, 10.2, 10.7], "r²SCAN+rVV10": [-0.39, 0.45, 8.7, 9.5, 10.1], "optB88-vdW": [-0.56, 0.32, 10.1, 10.7, 11.1], "RPBE": [-0.88, 0.28, 10.6, 11.1, 11.4], "log10_prefactor": 13.5}, {"step": "Rh(CH2CHCH2)(CO)2* → Rh(CH2CHCH2)(CO)* + CO*", "values": "as above"}, {"step": "Rh(CH2CHCH2)(CO)2* → Rh(CH2CHCH2)(CO)2(g)", "rev-vdW-DF2": [2.82, 2.82, -9.8, -4.8, -1.2], "r²SCAN+rVV10": [3.15, 3.15, -13.4, -7.7, -3.7], "optB88-vdW": [2.73, 2.73, -8.9, -4.0, -0.5], "RPBE": [1.04, 1.04, 9.2, 10.9, 12.2], "log10_prefactor": 20.1}], "SiH2I2*": [{"step": "SiH2I2* → SiHI2* + H*", "values": "as above"}, {"step": "SiH2I2* → SiH2I2(g)", "rev-vdW-DF2": [0.77, 0.77, 9.0, 10.3, 11.2], "r²SCAN+rVV10": [0.83, 0.83, 8.4, 9.8, 10.8], "optB88-vdW": [0.83, 0.83, 8.4, 9.8, 10.8], "RPBE": [-0.29, 0.0, 13.0, 13.1, 13.1], "log10_prefactor": 17.1}, {"step": "SiH2I2* → SiH2I* + I*", "rev-vdW-DF2": [-1.65, 0.47, 7.8, 8.7, 9.3], "r²SCAN+rVV10": [-1.75, 0.56, 6.8, 7.9, 8.6], "optB88-vdW": [-1.5, 0.48, 7.6, 8.6, 9.2], "RPBE": [-1.39, 0.63, 6.1, 7.3, 8.1], "bonds_at_the_saddle": "Si–I 2.59 Å", "log10_prefactor": 12.8}], "CH2CHCH2*": [{"step": "CH2CHCH2* → CH2CHCH* + H*", "values": "as above"}, {"step": "CH2CHCH2* → CH2CCH2* + H*", "rev-vdW-DF2": [0.42, 1.26, 1.0, 3.0, 4.5], "r²SCAN+rVV10": [1.33, 0.2, 2.4, 3.9], "optB88-vdW": [0.43, 1.4, -0.5, 1.7, 3.4], "RPBE": [0.63, 1.48, -1.3, 1.1, 2.8], "bonds_at_the_saddle": "C–H 1.72 Å", "log10_prefactor": 14.1}], "CO*": [{"step": "CO* → CO(g)", "values": "as above"}, {"step": "CO* → C* + O*", "rev-vdW-DF2": [1.58, 2.48, -13.8, -9.2, -6.0], "r²SCAN+rVV10": [1.52, 2.57, -14.7, -10.0, -6.7], "optB88-vdW": [1.5, 2.41, -13.0, -8.6, -5.5], "RPBE": [1.65, 2.48, -13.8, -9.2, -6.0], "bonds_at_the_saddle": "C–O 2.26 Å", "log10_prefactor": 12.6}]}, "the_precursor_alone": {"about": "One dose and purge of the precursor on the clean face at 400 °C, in rev-vdW-DF2's simulation.", "gases_given_off_less_taken_up_per_nm2": {"CO(g)": 83, "Rh(CH2CHCH2)(CO)2(g)": -42, "CH3CHCH2(g)": 23, "CH2CCH2(g)": 14, "C2H2(g)": 6.9, "H2(g)": 0.53, "C2H4(g)": 0.073}, "left_on_each_nm2": {"C2*": 0.12, "Rh*": 0.094}, "one_of_its_routes": "Rh(CH2CHCH2)(CO)2(g) → Rh(s) + 1/2 CH3CHCH2(g) + 1/2 CH2CCH2(g) + 2 CO(g)", "steps": [{"step": "Rh(CH2CHCH2)(CO)2(g) → Rh(CH2CHCH2)(CO)2*", "values": "as above"}, {"step": "Rh(CH2CHCH2)(CO)2* → Rh(CH2CHCH2)(CO)* + CO*", "values": "as above"}, {"step": "Rh(CH2CHCH2)(CO)* → Rh(CH2CHCH2)* + CO*", "values": "as above"}, {"step": "Rh(CH2CHCH2)* → Rh* + CH2CHCH2*", "values": "as above"}, {"step": "CH2CHCH2* → CH2CCH2* + H*", "times": "1/2", "values": "as above"}, {"step": "CH2CHCH2* + H* → CH3CHCH2*", "times": "1/2", "values": "as above"}, {"step": "CH3CHCH2* → CH3CHCH2(g)", "times": "1/2", "values": "as above"}, {"step": "CH2CCH2* → CH2CCH2(g)", "times": "1/2", "rev-vdW-DF2": [1.84, 1.84, -0.6, 2.6, 4.9], "r²SCAN+rVV10": [2.06, 2.06, -3.0, 0.7, 3.2], "optB88-vdW": [1.79, 1.79, -0.1, 3.1, 5.3], "RPBE": [0.94, 0.94, 9.0, 10.6, 11.7], "log10_prefactor": 18.8}, {"step": "CO* → CO(g)", "times": "2", "values": "as above"}, {"step": "Rh* → Rh(s)", "values": "as above"}]}, "by_thermodynamics": {"about": "Each reactant's most favourable overall reaction by itself or with the film, whatever its rate, among the calculated solids and this network's gases, by rev-vdW-DF2's free energy at 300 °C.", "Rh(CH2CHCH2)(CO)2": {"reaction": "4 RhSi(s) + Rh(CH2CHCH2)(CO)2(g) → Rh5Si3(s) + SiO2(s) + 15/4 C(s) + 5/4 CH4(g)", "electronic energy, and free energy at 200, 300 and 400 °C with each gas at 1 bar, in eV": {"rev-vdW-DF2": [-7.3, -6.84, -6.76, -6.67], "r²SCAN+rVV10": [-7.89, -7.44, -7.36, -7.26], "optB88-vdW": [-7.48, -7.03, -6.95, -6.85], "RPBE": [-5.54, -5.08, -5.0, -4.91]}, "agreement": "The functionals agree on the sign at 300 °C, where they differ by up to 2.36 eV, or 36% of its mean size."}, "SiH2I2": {"reaction": "3/2 RhSi(s) + SiH2I2(g) → 1/2 Rh3Si4(s) + 1/2 SiI4(g) + H2(g)", "electronic energy, and free energy at 200, 300 and 400 °C with each gas at 1 bar, in eV": {"rev-vdW-DF2": [-0.13, -0.3, -0.33, -0.36], "r²SCAN+rVV10": [-0.1, -0.28, -0.31, -0.34], "optB88-vdW": [-0.08, -0.25, -0.28, -0.31], "RPBE": [0.03, -0.14, -0.17, -0.2]}, "agreement": "The functionals agree on the sign at 300 °C, where they differ by up to 0.16 eV, or 59% of its mean size."}}, "decomposition_in_the_gas": {"method": "Single points in Gaussian bases in our DFT code, on PBE0-D3(BJ) structures, for the single steps that a search with the learned potential OrbMol-v2 found likeliest. Saddles have transition-state theory's rates, and bonds that break without one a ceiling, from rejoining at every collision. The rates are for 10 Pa of the vapour in 100 Pa of N2, and are forward ones alone, so less is lost where the products rejoin. Surfaces, chains and routes of several steps aren't counted, and can be far faster. Against 5 measured rates of silanes' and aluminium alkyls' eliminations at high pressure, the rates were off by a mean factor of 18.1 in ωB97M-V, 19.8 in PBE0-D3(BJ) and 86.0 in r²SCAN-D4. As free-energy barriers, in ωB97M-V, 8 differences between them of over 0.2 eV (0.68 on average) were 29% off, and 100% had the right sign. So ωB97M-V missed our pass mark (tenfold, with differences under 50% off and 85% right in sign). No transition metal's rate was checked, nor the slowing at low pressure. These rates aren't in the simulation.", "Rh(CH2CHCH2)(CO)2": {"fastest_at_400_°C": "Rh(CH2CHCH2)(CO)2 → Rh(CH2CHCH2)(CO) + CO", "log10 of a ceiling on the calculated channels' forward rate per second at 200, 300 and 400 °C": {"ωB97M-V": [-1.3, 1.8, 3.7], "PBE0-D3(BJ)": [-3.8, 0.0, 2.5], "r²SCAN-D4": [-5.3, -1.3, 1.5], "ωB97M(2)": [-3.3, 0.4, 2.8], "CCSD(T)": [-2.2, 1.2, 3.3]}}, "SiH2I2": {"fastest_at_400_°C": "SiH2I2 → SiHI + HI", "log10 of the calculated channels' forward rate per second at 200, 300 and 400 °C": {"ωB97M-V": [-13.2, -8.7, -5.7], "PBE0-D3(BJ)": [-14.2, -9.5, -6.2], "r²SCAN-D4": [-14.1, -9.3, -6.1], "ωB97M(2)": [-13.8, -9.3, -6.1], "CCSD(T)": [-13.5, -9.0, -5.8]}}}}, "simulated_growth": {"about": "Simulated every 25 °C. Growth is the metal's atoms a nm² in the last cycle, and counts from 0.15. It's unlimited, as in chemical vapour deposition, if it's over 30 or if a dose of the precursor by itself still deposits over a quarter as much after 200 to 1,900 s of it, on the shared steps, which lack any traps or routes that this cycle's add. That deposit may then still be changing, by tenfold or more. What one reactant deposits otherwise is named at about that share, and etching is a net loss of the metal. Such rates assume an endless supply of gas. Self-limited growth needn't be saturated, since the cycle may clear the residues that stop a reactant by itself. A window is where growth is self-limited, the metal's share of the deposit is within 9 at.% of the film's, the precursor doesn't go on depositing with its residues, and no foreign solid is named. One is named only if it's favoured at the end of every dose (in unlimited growth, of the precursor's), among the elements and the incomplete set of compounds, nearly all binary, that were calculated. The face also has to hold over one atom a nm² of each of its foreign elements, even if only in whole ligands, so a solid may be favoured within a window too. Of several, the one that gains most for each of its atoms is named, though another may be more stable. All four functionals put every checked deposition from a halide, a carbonyl or RuO4 too far uphill, by about half of its enthalpy's mean size, so a lack of growth, or etching, may be false even where they agree.", "doubt": "At 225 and 300 to 325 °C in rev-vdW-DF2; 275 to 350 °C in r²SCAN+rVV10; 200 and 300 to 350 °C in optB88-vdW the deposit's ratio of Si to Rh is over an eighth off 1, so some or all of it is another silicide or the metal, though it counts as RhSi. Any metal from the precursor by itself grows at this compound face's rates, though it would soon cover the face, so such growth may be false. The precursor's carbon has no sink in the model's main runs, so any that stays shuts the face, and limits the growth by assumption. A lack of deposition by the precursor alone, or a window's upper end, is therefore no sign that it's stable. In the other limit, if its carbon can also become graphite with no barrier, which may be too easy, the precursor alone first goes on depositing at 300 °C in rev-vdW-DF2. Only bare C atoms and chains become graphite, so any other fragments can jam the face, and delay that by over 100 K. In rev-vdW-DF2 at 300 °C more of the metal goes into Rh3Si4 than into RhSi. It counts as the film because the whole deposit is within 9 at.% of its composition. In rev-vdW-DF2 at 300 to 375 °C a dose converts or removes nearly all of the main solid in the one layer within reach, so with a deeper reach it might go on.", "rev-vdW-DF2": {"outcomes": {"50 to 100 °C": "no growth of RhSi", "125 to 150 °C": "no growth of RhSi, with solid C favoured", "175 to 200 °C": "self-limited growth, with solid SiC favoured", "225 °C": "self-limited growth", "250 to 275 °C": "self-limited growth, off the film's composition, with solid C favoured", "300 to 325 °C": "self-limited growth; a dose converts or removes nearly all of the main solid within reach, so the amounts may depend on that assumed depth", "350 to 375 °C": "unlimited growth, with solid C favoured; a dose converts or removes nearly all of the main solid within reach, so the amounts may depend on that assumed depth", "400 °C": "unlimited growth, with solid C favoured", "425 to 650 °C": "unlimited growth, off the film's composition, with solid C favoured"}, "°C": [100, 150, 200, 250, 300, 350, 400], "Rh in a cycle": [0, 0.011, 3.2, 1.9, 12, 17, 42], "Si in a cycle": [0, 0.015, 4.2, 0.55, 16, 23, 55], "Rh from the precursor alone, with no sink for its carbon": [0, 0.0074, 0.025, 0.013, 0.43, 14, 41], "Rh from the precursor alone, if its residues can form solids, and its carbon graphite, with no barrier": [0, 0.0074, 0.025, 0.013, 0.47, 14, 45], "C left in broken ligands by its first dose": [3.2, 7.8, 9.2, 0.93, 0.27], "at_150_°C_where_the_cycles_give_no_growth": {"left_on_each_nm2": {"Si*": 9.4, "Rh(CH2CHCH2)(CO)*": 2.8, "SiCH2CHCH2*": 0.97, "SiI*": 0.29}, "most_limiting_step": "Rh(CH2CHCH2)(CO)* → Rh(CH2CHCH2)* + CO*, in the dose and purge of SiH2I2. Made ten times faster both ways, it raises the growth a few cycles later from 0.011 to 0.092, the most of 16 tried that pile up no residue. Over the last 20 of 200 more cycles the mean growth is 0.09 with that haste, and 0.011 without."}}, "r²SCAN+rVV10": {"outcomes": {"50 to 125 °C": "no growth of RhSi", "150 to 200 °C": "no growth of RhSi, with solid C favoured", "225 to 250 °C": "self-limited growth, with solid SiC favoured", "275 to 350 °C": "self-limited growth", "375 °C": "unlimited growth, with solid C favoured", "400 to 425 °C": "unlimited growth, with solid C favoured; a dose converts or removes nearly all of the main solid within reach, so the amounts may depend on that assumed depth", "450 °C": "unlimited growth, with solid C favoured", "475 to 650 °C": "unlimited growth, off the film's composition, with solid C favoured"}, "°C": [100, 150, 200, 250, 300, 350, 400], "Rh in a cycle": [0, 0, 0.012, 4.0, 6.0, 8.5, 16], "Si in a cycle": [0, 0, 0.016, 5.3, 8.1, 11, 22], "Rh from the precursor alone, with no sink for its carbon": [0, 0, 0, 0.027, 0.04, 0.91, 12], "Rh from the precursor alone, if its residues can form solids, and its carbon graphite, with no barrier": [0, 0, 0, 0.027, 0.043, 1.0, 14], "C left in broken ligands by its first dose": [1.8, 2.2, 5.3, 5.2, 1.8], "at_200_°C_where_the_cycles_give_no_growth": {"left_on_each_nm2": {"Si*": 8.6, "Rh(CH2CHCH2)(CO)*": 2.8, "SiCH2CHCH2*": 1.4, "SiI*": 0.055}, "most_limiting_step": "Rh(CO)* → Rh* + CO*, in the dose and purge of Rh(CH2CHCH2)(CO)2. Its barrier on the bare face is 1.32 eV. Made ten times faster both ways, it raises the growth a few cycles later from 0.012 to 0.21, the most of 14 tried that pile up no residue. Over the last 20 of 200 more cycles the mean growth is 0.23 with that haste, and 0.012 without. It makes a bare adatom, which real growth may not need."}}, "optB88-vdW": {"outcomes": {"50 to 100 °C": "no growth of RhSi", "125 °C": "no growth of RhSi, with solid C favoured", "150 °C": "self-limited growth, with solid SiO2 favoured", "175 °C": "self-limited growth, with solid SiC favoured", "200 °C": "self-limited growth", "225 to 275 °C": "self-limited growth, off the film's composition, with solid C favoured", "300 to 350 °C": "self-limited growth; a dose converts or removes nearly all of the main solid within reach, so the amounts may depend on that assumed depth", "375 to 400 °C": "unlimited growth, with solid C favoured; a dose converts or removes nearly all of the main solid within reach, so the amounts may depend on that assumed depth", "425 to 500 °C": "unlimited growth, with solid C favoured", "525 to 650 °C": "unlimited growth, off the film's composition, with solid C favoured"}, "°C": [100, 150, 200, 250, 300, 350, 400], "Rh in a cycle": [0, 0.68, 5.4, 1.6, 13, 14, 18], "Si in a cycle": [0, 0.9, 7.2, 0.49, 17, 18, 24], "Rh from the precursor alone, with no sink for its carbon": [0, 0, 0.019, 0, 0.06, 1.6, 16], "Rh from the precursor alone, if its residues can form solids, and its carbon graphite, with no barrier": [0, 0, 0.019, 0, 0.064, 17], "C left in broken ligands by its first dose": [2.7, 0.44, 4.2, 8.4, 15, 15, 0.033], "at_125_°C_where_the_cycles_give_no_growth": {"left_on_each_nm2": {"Si*": 10, "Rh(CH2CHCH2)(CO)*": 2.8, "SiCH2CHCH2*": 0.69, "SiI*": 0.49}, "most_limiting_step": "Rh(CO)* → Rh* + CO*, in the dose and purge of Rh(CH2CHCH2)(CO)2. Its barrier on the bare face is 1.16 eV. Made ten times faster both ways, it raises the growth a few cycles later from 0.0053 to 0.028, the most of 4 tried that pile up no residue. Over the last 20 of 200 more cycles the mean growth is 0.028 with that haste, and 0.0044 without. It makes a bare adatom, which real growth may not need."}}, "RPBE": {"outcomes": {"50 to 100 °C": "no growth of RhSi", "125 to 175 °C": "no growth of RhSi, with solid C favoured", "200 °C": "self-limited growth, off the film's composition, with solid C favoured", "225 to 600 °C": "unlimited growth, off the film's composition, with solid C favoured", "625 to 650 °C": "unlimited growth, off the film's composition"}, "°C": [100, 150, 200, 250, 300, 350, 400], "Rh in a cycle": [0.014, 0.039, 0.16, 2.3, 8.2, 43, 310], "Si in a cycle": [0.0073, 0, 0.0078, 0.043, 0.18, 0.57, 1.4], "Rh from the precursor alone, with no sink for its carbon": [0, 0.022, 0.0064, 1.2, 7.5, 43, 310], "Rh from the precursor alone, if its residues can form solids, and its carbon graphite, with no barrier": [0, 0.022, 0.0064, 1.2, 7.5, 43, 310], "still_changing_in_the_last_cycle": "150 and 200 °C", "earlier_cycles_that_did_grow_where_the_last_doesn't,_if_ten_or_more": {"175 °C": 13}, "C left in broken ligands by its first dose": [0.072, 0.21, 4.8, 11, 1.5, 0.011, 0], "at_175_°C_where_the_cycles_give_no_growth": {"left_on_each_nm2": {"CH2CHCH*": 3.3, "I*": 2.8, "Rh(CH2CHCH2)*": 1.3, "RhI2*": 0.85}, "most_limiting_step": "SiH2I2* → SiHI2* + H*, in the dose and purge of SiH2I2. Its barrier on the bare face is 0.00 eV. Made ten times faster both ways, it raises the growth a few cycles later from 0.0084 to 0.033, the most of 21 tried that pile up no residue. Over the last 20 of 200 more cycles the mean growth is 0.032 with that haste, and 0.0066 without."}}, "rev-vdW-DF2, if every adsorbate crowds every other": {"50 to 100 °C": "no growth of RhSi", "125 to 175 °C": "no growth of RhSi, with solid C favoured", "200 to 225 °C": "self-limited growth, with solid C favoured", "250 °C": "self-limited growth", "275 °C": "self-limited growth; a dose converts or removes nearly all of the main solid within reach, so the amounts may depend on that assumed depth", "300 °C": "self-limited growth, off the film's composition; a dose converts or removes nearly all of the main solid within reach, so the amounts may depend on that assumed depth", "325 °C": "self-limited growth, off the film's composition, with solid C favoured", "350 °C": "unlimited growth, off the film's composition, with solid C favoured; a dose converts or removes nearly all of the main solid within reach, so the amounts may depend on that assumed depth", "375 to 400 °C": "unlimited growth, with solid C favoured", "425 to 650 °C": "unlimited growth, off the film's composition, with solid C favoured"}, "rev-vdW-DF2, if a metal atom can join or leave the film with one halogen, as at a kink": {"50 to 100 °C": "no growth of RhSi", "125 to 150 °C": "no growth of RhSi, with solid C favoured", "175 to 200 °C": "self-limited growth, with solid SiC favoured", "225 °C": "self-limited growth", "250 to 275 °C": "self-limited growth, off the film's composition, with solid C favoured", "300 to 325 °C": "self-limited growth; a dose converts or removes nearly all of the main solid within reach, so the amounts may depend on that assumed depth", "350 to 375 °C": "unlimited growth, with solid C favoured; a dose converts or removes nearly all of the main solid within reach, so the amounts may depend on that assumed depth", "400 °C": "unlimited growth, with solid C favoured", "425 to 650 °C": "unlimited growth, off the film's composition, with solid C favoured"}}, "one_simulated_cycle": {"about": "Cycle 10 of rev-vdW-DF2's simulation at 300 °C, on each nm². Only the largest amounts are given.", "doses": [{"dose": "Rh(CH2CHCH2)(CO)2", "gases_given_off_less_taken_up": {"CO(g)": 24, "Rh(CH2CHCH2)(CO)2(g)": -12, "CH3CHCH2(g)": 5.0, "CH2CCH2(g)": 0.46, "SiI4(g)": 0.18, "C2H2(g)": 0.074, "H2(g)": 0.036}, "left_after_its_purge": {"CH2CHCH*": 4.5, "SiCH2CHCH2*": 1.9}, "change_in_solids": {"RhSi(s)": 18, "Rh3Si4(s)": -2.1}}, {"dose": "SiH2I2", "gases_given_off_less_taken_up": {"SiH2I2(g)": -31, "H2(g)": 26, "SiI4(g)": 15, "CH3CHCH2(g)": 5.9, "HI(g)": 0.88, "CH2CCH2(g)": 0.46, "SiI2(g)": 0.21}, "left_after_its_purge": {"Si*": 11, "SiI*": 0.61, "I*": 0.14}, "change_in_solids": {"RhSi(s)": -18, "Rh3Si4(s)": 6.0}}]}, "simulated_window_up_to_400_°C": {"rev-vdW-DF2": "225 and 300 to 325 °C", "r²SCAN+rVV10": "275 to 350 °C", "optB88-vdW": "200 and 300 to 350 °C", "RPBE": "none", "agreement": "The functionals disagree on whether there is one.", "rev-vdW-DF2, if every adsorbate crowds every other": "250 to 275 °C", "rev-vdW-DF2, if the steps whose tops weren't found have no barrier": "225 and 300 to 325 °C", "rev-vdW-DF2, if a metal atom can join or leave the film with one halogen, as at a kink": "225 and 300 to 325 °C", "what the precursor's own deposition leaves of each window if its carbon can also become graphite with no barrier": {"rev-vdW-DF2": "225 and 300 to 325 °C", "r²SCAN+rVV10": "275 to 350 °C", "optB88-vdW": "200 and 300 to 350 °C"}, "caveat": "Within rev-vdW-DF2's window, a long dose of the precursor by itself favours solid C. It might go on decomposing on that solid, which the model can't show, so a real window may end far lower.", "solids_within_a_cycle": "At 300 °C rev-vdW-DF2 favours solid C after Rh(CH2CHCH2)(CO)2, by 1.91 eV an atom. The model keeps such atoms on top, for another dose to remove, so a real film may be less pure, or that solid.", "self-limited growth, without the window's other conditions": {"rev-vdW-DF2": "175 to 325 °C", "r²SCAN+rVV10": "225 to 350 °C", "optB88-vdW": "150 to 350 °C", "RPBE": "200 °C"}}}